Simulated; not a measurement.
{"formula": "Sc2Co3Ir", "space_group": "R-3m", "property": "surface energy and work function", "of": {"face": "(0 0 0 1)", "termination": "half a plane of Ir, with Sc at 0.64 Å beneath it as cut"}, "method": {"name": "r²SCAN on a slab", "program": "dft", "known_error": "In our r²SCAN tests on four faces of Fe and Ni, work functions were 0.25 to 1.0 eV too low, and Fe's mean surface energy matched measurement; other magnets' are untested."}, "notes": ["The slab was started in the crystal's magnetic order, and no other was tried at the face.", "The surface stress is rough: in our test on one face of a metal, it went from 0.8 to 1.9 N/m with the mesh and the thickness.", "The moments are sizes, for each element's outermost atoms, however deep those lie. Each is within a sphere whose radius is about 0.4 of its atom's shortest bond, so a change in that bond at the face changes the value by that alone.", "The cut leaves half of one plane on each side, and a face that ends in a whole plane can have very different values.", "The cut breaks 30.1 Sc–Co (3.14 Å), 15.1 Co–Ir (2.59 Å), 15.1 Sc–Ir (2.84 Å) and 15.1 Sc–Sc (3.05 Å) bonds per nm², for the two new faces together.", "The slab is bare and stoichiometric. A learned potential (PET-OMat) chose its cut and starting positions, from which r²SCAN relaxed it. A reconstruction may have been missed, and no other thickness was tried.", "The values leave out spin–orbit coupling.", "The remaining notes are on the crystal's structure and ground state.", "r²SCAN puts the magnetic metals Cr, Fe and Co too low in energy beside many of their compounds, so one that has been made can seem unstable, most of all where that element is among its competing phases.", "r²SCAN can give a metal moments that are too large, or that the real one lacks, and can choose the wrong order."], "structure": {"cell": {"a": 4.797, "c": 13.105}, "sites": [["Sc", "6c", 0, 0, 0.382], ["Co", "9d", 0.5, 0, 0.5], ["Ir", "3a", 0, 0, 0]], "relaxed_in": "r²SCAN", "starting_structure": "a calculated one from the Alexandria database", "slab": {"atoms": 36, "thickness_A": 13.1, "surface_cell": {"a": 4.8, "b": 8.31, "gamma": 90.0}}}, "values": {"surface_energy_J_per_m2": 2.29, "work_function_eV": 3.43, "tensile_surface_stress_averaged_over_directions_N_per_m": 2.7, "outer_atoms_move_out_from_slab_middle_A": {"Ir": -0.14}, "moment_within_spheres_of_topmost_atoms_μB": {"Co": 1.75}, "their_moment_within_spheres_in_the_crystal_μB": {"Co": 1.74}}, "ground_state": {"method": "r²SCAN", "program": "dft", "energy_above_hull_meV_per_atom": 18, "magnetic_order": "ferromagnetic"}, "notes_on_the_results": {"notes": ["Another cut of this face gives 2.35 J/m², as the mean of its two sides.", "Another cut of this face gives 2.31 J/m², as the mean of its two sides."]}, "run_times": {"this_property": ["The learned potential PET-OMat, first guess at the structure, which DFT may not use (6 atoms): 8 s on 4 vCPUs (AMD EPYC).", "The learned potential PET-OMat, screening and relaxations of candidate slabs, 4 runs (at most 96 atoms): from 30 s (1 face) to 3.0 min (12 faces) on 16 vCPUs (AMD EPYC), summing to 4.6 min.", "r²SCAN relaxation in a fixed cell, 7 runs (spin-polarised, cell with vacuum): from 30 s (18 atoms, 64 k-points, 5 steps) to 8.1 min (36 atoms, 35 k-points, 9 steps) on 16 vCPUs, summing to 24 min.", "r²SCAN single point, 13 runs (spin-polarised): from 55 s (6 atoms, 2,508 k-points) to 5.4 min (36 atoms, 72 k-points, cell with vacuum) on 16 vCPUs, summing to 38 min.", "Together these used 18 vCPU-hours.", "These runs were for 7 cuts of its faces together."]}}